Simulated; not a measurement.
{"formula": "CrP2O6", "space_group": "C2/c", "property": "electric field gradients and quadrupole couplings", "method": {"name": "r²SCAN+U (U = 1 eV on Cr)", "program": "dft", "known_error": "In our tests on 74 crystals, none a known magnet or with a U, 83 quadrupole couplings lay typically 10% from the measured ones, but small ones can be far off, and in four salts with nearly degenerate d orbitals Fe's Mössbauer splittings were mostly 1.6 to 3 times too large."}, "notes": ["The gradients are for atoms at rest. Vzz is the tensor's principal value of largest size. A coupling is the size of eQVzz/h, for the isotope's tabulated quadrupole moment Q (Stone, IAEA, INDC(NDS)-0833, 2021). A site's number counts its element's sites in the structure's order.", "The gradients are those of the magnetic state, whose order, uneven filling of the orbitals or slight distortion can give a site a gradient or an asymmetry that the structure's symmetry forbids. Where it makes a site's atoms differ, the largest is given. An NQR line leaves out the hyperfine field of that order, which would split it.", "The remaining notes are on the crystal's structure and ground state.", "In our tests on oxides, the gap in r²SCAN with a U missed measured ones by 0.5 eV on average, and was about as often too wide as too narrow.", "r²SCAN+U can choose the wrong magnetic order, or give one to a crystal that really has none."], "caution": "The crystal's structure or ground state is in some doubt; see the notes after the results.", "structure": {"cell": {"a": 13.12, "b": 8.218, "c": 9.887, "beta": 120.24}, "sites": [["Cr", "4c", 0.25, 0.25, 0], ["Cr", "4e", 0, 0.5541, 0.25], ["P", "8f", 0.0102, 0.2391, 0.4777], ["P", "8f", 0.1855, 0.0023, 0.1933], ["O", "8f", 0.0334, 0.2636, 0.9094], ["O", "8f", 0.037, 0.3819, 0.4108], ["O", "8f", 0.0816, 0.1257, 0.1624], ["O", "8f", 0.1252, 0.1276, 0.5546], ["O", "8f", 0.2236, 0.4127, 0.8301], ["O", "8f", 0.226, 0.0718, 0.8478]], "relaxed_in": "r²SCAN+U (U = 1 eV on Cr)", "starting_structure": "a calculated one from the Materials Project"}, "values": {"sites": {"Cr1": {"Vzz_1e21_V_per_m2": -2.81, "asymmetry": 0.57, "isotope": "53Cr", "quadrupole_coupling_size_MHz": 10.2, "highest_NQR_line_MHz": 5.37}, "Cr2": {"Vzz_1e21_V_per_m2": -1.94, "asymmetry": 0.34, "isotope": "53Cr", "quadrupole_coupling_size_MHz": 7.04, "highest_NQR_line_MHz": 3.59}, "P1": {"Vzz_1e21_V_per_m2": -6.64, "asymmetry": 0.62}, "P2": {"Vzz_1e21_V_per_m2": -7.18, "asymmetry": 0.65}, "O1": {"Vzz_1e21_V_per_m2": 8.92, "asymmetry": 0.34, "Vzz_axis": "towards a neighbouring P", "isotope": "17O", "quadrupole_coupling_size_MHz": 5.52, "highest_NQR_line_MHz": 1.62}, "O2": {"Vzz_1e21_V_per_m2": 9.81, "asymmetry": 0.15, "Vzz_axis": "towards a neighbouring P", "isotope": "17O", "quadrupole_coupling_size_MHz": 6.07, "highest_NQR_line_MHz": 1.81}, "O3": {"Vzz_1e21_V_per_m2": 14.0, "asymmetry": 0.28, "Vzz_axis": "at 21° to its shortest bond (to P)", "isotope": "17O", "quadrupole_coupling_size_MHz": 8.65, "highest_NQR_line_MHz": 2.56}, "O4": {"Vzz_1e21_V_per_m2": 14.0, "asymmetry": 0.28, "Vzz_axis": "at 21° to its shortest bond (to P)", "isotope": "17O", "quadrupole_coupling_size_MHz": 8.66, "highest_NQR_line_MHz": 2.56}, "O5": {"Vzz_1e21_V_per_m2": 9.21, "asymmetry": 0.4, "Vzz_axis": "towards a neighbouring P", "isotope": "17O", "quadrupole_coupling_size_MHz": 5.7, "highest_NQR_line_MHz": 1.66}, "O6": {"Vzz_1e21_V_per_m2": 9.75, "asymmetry": 0.02, "Vzz_axis": "towards a neighbouring P", "isotope": "17O", "quadrupole_coupling_size_MHz": 6.03, "highest_NQR_line_MHz": 1.81}}}, "ground_state": {"method": "r²SCAN+U", "program": "dft", "energy_above_hull_meV_per_atom": 50, "magnetic_order": "ferrimagnetic"}, "notes_on_the_results": {"notes": ["By Löwdin's projections, O2's p orbital along the axis of Vzz holds 1.56 electrons, and the two across it 1.78 each on average; O3's p orbital along the axis of Vzz holds 1.48 electrons, and the two across it 1.81 each on average; O4's p orbital along the axis of Vzz holds 1.48 electrons, and the two across it 1.81 each on average. These counts move charge from anions to cations, so they compare only between sites with like neighbours, and to about 0.03 electron. In our tests such counts followed large changes of a gradient, but not always those of about 10%.", "The remaining notes are on the crystal's structure and ground state.", "Its opposed Cr moments are equal, as in an antiferromagnet, and it counts as ferrimagnetic only because no symmetry relates their sites.", "The electrons with a U may settle in several states, and this is the lowest that a search found in this cell."]}, "run_times": {"this_property": ["r²SCAN+U single point with electric field gradients (36 atoms, 96 k-points, spin-polarised): 51 s on 16 vCPUs (AMD EPYC).", "r²SCAN+U single point (36 atoms, 96 k-points, spin-polarised): 67 s on 16 vCPUs (AMD EPYC).", "Together these used 31 vCPU-minutes."]}}